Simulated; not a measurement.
{"formula": "YAl7N8", "space_group": "Cm", "property": "electronic permittivity and Born charges", "method": {"name": "HSE06 perturbation theory, with the ions held, on the structure from r²SCAN", "program": "dft", "known_error": "In our tests of HSE06 on 19 crystals without moments, the electronic permittivity was typically 2% from the measured one, and at worst 35% too low."}, "notes": ["Those differ slightly, which adds to the error of any difference between the runs, and can by itself fail a check.", "The indices and the reflectance, at normal incidence, hold well below the gap and above the vibrations, and the polarisability is by Clausius and Mossotti's relation. A single permittivity is a mean over directions, and the single index and the reflectance follow from the mean electronic permittivity. The principal indices are listed lowest first, and the birefringence is their spread.", "Tensors have x along a and y in the plane of a and b, and a Born tensor is that of the atom at its site's listed position, with a row for each direction of the field. An element's sites are numbered in the structure's order.", "The structure's stability wasn't tested in HSE06.", "The remaining notes are on the crystal's structure and ground state.", "The gap in r²SCAN is typically 20 to 30% too narrow, by our tests."], "caution": "Some of these results are doubtful; see the notes after them.", "structure": {"cell": {"a": 10.182, "b": 6.377, "c": 7.505, "beta": 132.21}, "sites": [["Y", "2a", 0, 0, 0], ["Al", "2a", 0.0957, 0, 0.6747], ["Al", "2a", 0.5066, 0, 0.017], ["Al", "2a", 0.5782, 0, 0.6701], ["Al", "4b", 0.2526, 0.2555, 0.5069], ["Al", "4b", 0.3453, 0.2474, 0.1841], ["N", "2a", 0.219, 0, 0.0078], ["N", "2a", 0.285, 0, 0.6752], ["N", "2a", 0.7011, 0, 0.0124], ["N", "2a", 0.7467, 0, 0.6391], ["N", "4b", 0.0348, 0.2706, 0.1953], ["N", "4b", 0.4445, 0.2547, 0.5126]], "relaxed_in": "r²SCAN", "starting_structure": "an ordered model of a disordered alloy, made by putting other elements into a structure from the Materials Project or the Crystallography Open Database and relaxing it with the learned potential PET-OMat"}, "values": {"electronic_permittivity": 4.49, "refractive_index": 2.12, "principal_refractive_indices": [2.11, 2.112, 2.135], "birefringence": 0.026, "reflectance_below_the_gap": 0.129, "electronic_polarisability_Å3_per_formula_unit": 23.2, "electronic_permittivity_tensor": [[4.56, 0, 0], [0, 4.46, 0], [0, 0, 4.45]], "born_charges_e": [{"site": "Y", "mean": 3.12, "tensor": [[3.19, 0, -0.01], [0, 3.08, 0], [-0.02, 0, 3.1]]}, {"site": "Al1", "mean": 2.59, "tensor": [[2.64, 0, -0.04], [0, 2.52, 0], [0.07, 0, 2.6]]}, {"site": "Al2", "mean": 2.73, "tensor": [[2.95, 0, 0], [0, 2.7, 0], [0.02, 0, 2.53]]}, {"site": "Al3", "mean": 2.63, "tensor": [[2.81, 0, -0.05], [0, 2.54, 0], [0.06, 0, 2.54]]}, {"site": "Al4", "mean": 2.61, "tensor": [[2.59, -0.01, 0.02], [0.02, 2.6, 0.08], [0.01, 0.05, 2.64]]}, {"site": "Al5", "mean": 2.62, "tensor": [[2.71, -0.03, 0.05], [0.03, 2.58, 0.03], [-0.06, 0.02, 2.58]]}, {"site": "N1", "mean": -2.72, "tensor": [[-2.94, 0, -0.01], [0, -2.61, 0], [0.02, 0, -2.61]]}, {"site": "N2", "mean": -2.68, "tensor": [[-2.74, 0, -0.01], [0, -2.69, 0], [0, 0, -2.62]]}, {"site": "N3", "mean": -2.66, "tensor": [[-2.85, 0, -0.05], [0, -2.6, 0], [-0.04, 0, -2.53]]}, {"site": "N4", "mean": -2.72, "tensor": [[-2.72, 0, -0.06], [0, -2.61, 0], [0, 0, -2.83]]}, {"site": "N5", "mean": -2.73, "tensor": [[-2.73, 0.02, 0.01], [-0.01, -2.78, -0.15], [0.02, -0.16, -2.69]]}, {"site": "N6", "mean": -2.64, "tensor": [[-2.73, -0.02, 0.03], [-0.08, -2.57, -0.05], [-0.02, -0.04, -2.62]]}]}, "ground_state": {"method": "r²SCAN", "program": "dft", "energy_above_hull_meV_per_atom": 152, "magnetic_order": "none"}, "notes_on_the_results": {"notes": ["The field's k-mesh was a little too coarse. So HSE06's response is corrected by two thirds of the change that r²SCAN shows from that mesh to a converged one, since HSE06's electronic permittivity changed by about that share in our tests. Uncorrected, the mean electronic permittivity is 4.42."]}, "run_times": {"this_property": ["HSE06 single point (16 atoms, 16 k-points): 10 s on 16 vCPUs (AMD EPYC).", "HSE06 DFPT permittivity and Born charges with their ground state (16 atoms, 16 k-points): 4.0 min on 16 vCPUs (AMD EPYC).", "r²SCAN DFPT permittivity and Born charges with their ground state (16 atoms, 16 k-points): 46 s on 4 vCPUs (Intel Xeon).", "r²SCAN DFPT permittivity and Born charges with their ground state (16 atoms, 45 k-points, 45-point k-mesh for the density and further k-points of its own for the field's response): 12 s on 16 vCPUs (AMD EPYC).", "Together these used 72 vCPU-minutes."]}}